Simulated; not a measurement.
{"formula": "La12Co6Al", "space_group": "Im-3", "property": "magnetic ground state among collinear orders", "method": {"name": "r²SCAN", "program": "dft", "known_error": "On metals of V to Ni other than oxides and halides in our tests, it told rightly whether a magnet has a net moment or is an antiferromagnet in 82 of 96, made strong magnets' net moments 14% too large on average, and gave moments to 13 of 22 that have no magnetic order. Its competing phases and elements may have used any of our builds. Put on one zero, their energies agreed within 0.13 meV per atom in nine of ten, but about one magnetic run in fifty ended in another state."}, "notes": ["The moments are spins alone, and a site's is that within a sphere whose radius is about 0.4 of its atom's shortest bond.", "Moments that are too large can reverse the polarisation's sign, as they do in iron.", "r²SCAN puts the magnetic metals Cr, Fe and Co too low in energy beside many of their compounds, so one that has been made can seem unstable, most of all where that element is among its competing phases.", "In our tests r²SCAN made most magnetic metals' net moments too large, a few by over half. A weak moment can be several times too large, and even a large one may not be real."], "caution": "Some of these results are doubtful; see the notes after them.", "values": {"magnetic_order": "ferrimagnetic", "kind_of_order_is_decided_in_this_method": false, "net_moment_μB_per_formula_unit": 0.71, "magnetisation_T": 0.016, "site_moments_μB": {"La": [0.0, -0.08], "Co": [0.95, 0.9, -0.99]}, "spin_polarisation_at_fermi_level_percent": -8, "list_of_orders": [{"order": "the ground state's order (spins opposed in 2/3 of the Co–Co pairs at 4.11 Å and 2/3 at 6.53 Å)", "energy_meV_per_magnetic_atom": -15.4}, {"order": "spins opposed in 1/3 of the Co–Co pairs at 4.11 Å and 2/3 at 6.53 Å", "energy_meV_per_magnetic_atom": -11.6}, {"order": "spins opposed in all of the Co–Co pairs at 4.11 Å and half at 6.53 Å (0.9 μB on only 2/3 of the Co)", "energy_meV_per_magnetic_atom": -0.7}, {"order": "parallel spins", "energy_meV_per_magnetic_atom": 0}]}, "structure": {"cell": {"a": 10.159}, "sites": [["La", "24g", 0, 0.1904, 0.3084], ["Co", "12e", 0.1113, 0, 0.5], ["Al", "2a", 0, 0, 0]], "relaxed_in": "r²SCAN", "starting_structure": "a calculated one from the Alexandria database"}, "ground_state": {"method": "r²SCAN", "program": "dft", "energy_above_hull_meV_per_atom": 71}, "notes_on_the_results": {"notes": ["By their coarse meshes of k-points, the list's energies can be several meV off.", "The polarisation is averaged over about 0.1 eV, and is negative since it favours the minority spin.", "The magnetic order is undecided, since the lowest states are too close to rank with confidence. One of them has opposed spins and no net moment, and the values are for another. Spins are parallel out to 2.26 Å, and opposed in 2/3 of the Co–Co pairs at 4.11 Å.", "This is the lowest state found from ten collinear starts. The list's distances and energies, per Co, are from rougher runs with fewer k-points, on the structure relaxed from parallel spins. With the full k-points, and relaxed only where that promised a gain, this state lies 16.5 meV per Co below parallel spins. Relaxing this order promised next to no gain, so its structure is the one to which the parallel start relaxed. The list leaves out further states, from +0.5 up.", "By our own fit to the orders' energies, the couplings compete. So a non-collinear order, which this search leaves out, is likely to be lower."]}}